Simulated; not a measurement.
{"subject": "A step of wet etching: the Si–Ge bond of SiH₂(GeH₃)–GeH₃, attacked in water by HF with HCl, with 3 further water molecules", "context": "The cluster is a free molecule that stands for one site of SiGe, with no lattice to hold it. The etchant is met in HF–HCl cleans. Clusters and etchants are crossed systematically, so this needn't be a workable etch, and one step's rate isn't a film's etch rate.", "cluster_smiles": "[GeH3][SiH2:1][GeH3:2]", "etchant_smiles": "[FH:3].Cl", "numbered_atoms": "1 is the centre, 2 leaves it, and 3 or an atom like it attacks. Protons on N, O, S and halogens are free to move, so the names are of the starting forms.", "total_charge": 0, "method": {"search": "A learned potential (OrbMol-v2), with a correction for the solvent that we fitted to DFT, searched at random for the complexes, intermediates and saddles, with protons passing directly or by way of the other molecules. It kept only paths on which the named etchant breaks the named bond, though a water may bind the centre too, and which leave the cluster's other bonds whole. So an attack by another of the molecules, on another bond or on a capping group may be faster. Most of that search ran on a quicker network that we taught to copy the potential, which then refined the lowest. All structures are closed shells, so no path by way of radicals, or of the solid's own electrons and holes, was searched.", "structures_and_vibrations": "B3LYP-D4 in PySCF, in a C-PCM continuum of water with SMD's radii (but at least 2 Å for metals), then converged the lowest candidates, followed each saddle downhill to both its ends by relaxations in short steps, and gave the vibrations, by differences of its forces. Its basis is def2-SVP on H to F, and def2-TZVP on heavier atoms without the main groups' f functions, with diffuse functions on N, chalcogens and halogens. Every structure, vibration and energy here is from DFT or beyond. ", "energies": "Final energies are single points by PySCF, in the def2-TZVPD basis with density fitting, in SMD's continuum of water at 25 °C, with SMD18's radii for Br and I and at least 2 Å for each metal. Elements past Kr have def2's scalar-relativistic core potentials, and there is no other relativity, no spin–orbit coupling and no counterpoise correction. The second continuum is C-PCM, with 1.2 times the van der Waals radii (1.32 Å for H, and at least 2.4 Å for metals) and no surface tensions. The values in a vacuum are on the same structures. There most ions with two or more negative charges don't bind their last electrons, which only the basis holds in. CCSD(T) is a composite estimate of its basis limit in a vacuum, with ωB97M-V's solvation energy added: Hartree–Fock in quadruple zeta, MP2's correlation extrapolated from triple and quadruple zeta (both by PySCF), and Psi4's DLPNO-CCSD(T) less its local MP2 in triple zeta, with its normal cut-offs, but for a tight one on pairs and looser ones on triples. The bases are jun-cc-pV(n+d)Z for H, B to F and Al to Cl, cc-pwCVnZ for the d block, and aug-cc-pwCVnZ less its highest diffuse shell for the heavier p block, with core potentials from Cu on. The d block's outer cores and the heavier p block's d shells are correlated, and other cores are frozen. On 14 small reactions of ours, the local approximation was 0.014 eV (0.6% of their mean size) from canonical CCSD(T) on average, and at most 0.04 eV (3%), and bound every complex a little too weakly.", "charges_and_bond_orders": "Charges, Wiberg's bond orders (both in intrinsic atomic orbitals) and frontier levels are ωB97M-V's in SMD. Atoms are numbered by their lines in that point's own structure, and angles are in degrees.", "free_energies": "A free energy adds to each method's energy the zero-point and thermal terms of a rigid rotor and harmonic oscillator, with Grimme's free-rotor entropy for soft modes, at 1 mol/L. Each state is the lowest arrangement that was found for it, with no symmetry number or entropy of conformers, so values are for one bond. Changes of conformer and of hydrogen bonds, the moves of protons away from an intermediate's centre or within the reactants' and products' complexes, and a metal's uptake of water are all taken to be fast.", "barriers_and_rates": "The barrier is the largest rise in free energy along the path, from the separate reactants, their complex, or any intermediate that is reached before that rise's top. B3LYP-D4, with estimated thermal terms, judges which minima off the path are so reached. But where such a minimum seemed deep enough to raise the barrier, and its way in lay within about 30 kJ/mol of that top, ωB97M-V at 25 °C settles it for all methods. Every method's barrier is along the path that is lowest by ωB97M-V, which needn't be its own lowest. Rates are Eyring's, with no tunnelling or recrossing. The continuum is that of pure water at 25 °C at every temperature, which is a rough stand-in for a hot or concentrated bath, and its own entropy is counted in the energy. Bringing molecules together costs a gas's entropy here, so a barrier from the separate reactants probably grows too fast with temperature, by roughly 15 kJ/mol in 100 K, and these rates give no reliable activation energy."}, "known_errors": "These calculations missed their check against measurements, in every method. On 31 measured rates of molecules in water, ωB97M-V's barriers are 13 kJ/mol (17%) off on average, which is over a hundredfold in rate. It orders 49 of 53 clearly different pairs of molecules' rates rightly, but its differences are about as far off as the measured ones are large. Against 19 etch rates of Si, Ge and their compounds, each taken as one site's barrier, it's 27 kJ/mol (30%) off, and orders only 16 of 21 clear pairs rightly, so it doesn't predict selectivities. Its 22 activation energies are 30 kJ/mol (51%) too low on average. No molecule tested an oxidation, fluoride's attack on Si, or any bond of Si or Ge but Si–O, and nothing tested HfO₂, ZrO₂, a low-k film or any III–V compound but AlN. For bonds of Ge, ωB97M-V rightly makes SiGe slower than Si in TMAH, but with a barrier 40 kJ/mol (46%) too high. That of Ge in H₂O₂ is 57 (83%) too high, which wrongly makes it slower than Si there, though it really etches far faster. In our own tests, three new searches in place of the one, with an earlier and less thorough way of following them up, moved 102 barriers by 4 kJ/mol (6%) on average, 13 of them by over 10, and by at most 26. Converging and vibrating the structures again in a triple-zeta basis on every atom moved 21 smaller cases' barriers by 1.2 kJ/mol (1.4%) on average, and by at most 4. The forces leave out the grid's response. Adding it, on a finer grid, moved 34 structures' free energies by 0.3 kJ/mol on average (0.4% of a typical barrier), and by at most 3.", "separate_reactants": {"about": "The zero of every level is the cluster alone at 1 mol/L, and the etchant together with its waters at 1 mol/L, each in the continuum. That leaves out the coming together of Cl⁻, H₃O⁺ and HF from a dilute bath, whose free energy is +45 kJ/mol by ωB97M-V at 1 mol/L, from three waters round each.", "cluster": {"centre": "Si2", "centre's_charge": 0.28, "centre's_neighbours": [{"atoms": "Si2–Ge3", "group": "GeH₃, which leaves", "length_ang": 2.39, "bond_order": 1.0, "charge": 0.23}, {"atoms": "Si2–Ge1", "group": "GeH₃", "length_ang": 2.391, "bond_order": 1.0, "charge": 0.23, "angle_from_the_leaving_atom": 111}, {"atoms": "Si2–H7", "group": "H", "length_ang": 1.488, "bond_order": 0.96, "charge": -0.12, "angle_from_the_leaving_atom": 110}, {"atoms": "Si2–H8", "group": "H", "length_ang": 1.488, "bond_order": 0.96, "charge": -0.12, "angle_from_the_leaving_atom": 109}], "highest_filled_eV": -9.557, "lowest_empty_eV": 1.316}, "etchant_with_its_waters": {"molecules": "Cl⁻ + HF + H₃O⁺ + 2 H₂O", "highest_filled_eV": -9.801, "imaginary_modes_counted_as_real_per_cm": ["38i"]}}, "mechanism": "direct: no adduct of the new group was found to lie on the path", "lowest_path_found": [{"point": "the reactants' complex", "molecules": "Ge₂SiH₈ + HF + Cl⁻ + H₃O⁺ + 2 H₂O", "free_energy_at_25_C_kJ_per_mol": {"ωB97M-V": 33.6, "PBE0-D3(BJ)": 31.0, "r²SCAN-D4": 34.5, "LC-ωPBE-D3(BJ)": 31.6, "ωB97M-V in C-PCM": 56.7}, "energy_without_thermal_terms_by_ωB97M-V_kJ_per_mol": -24.3, "centre": "Si2", "centre's_charge": 0.28, "centre's_neighbours": [{"atoms": "Si2–Ge3", "group": "GeH₃, which leaves", "length_ang": 2.391, "bond_order": 1.0, "charge": 0.23}, {"atoms": "Si2–Ge1", "group": "GeH₃", "length_ang": 2.395, "bond_order": 1.0, "charge": 0.23, "angle_from_the_leaving_atom": 111}, {"atoms": "Si2–H12", "group": "H", "length_ang": 1.488, "bond_order": 0.96, "charge": -0.11, "angle_from_the_leaving_atom": 110}, {"atoms": "Si2–H13", "group": "H", "length_ang": 1.485, "bond_order": 0.96, "charge": -0.12, "angle_from_the_leaving_atom": 109}]}, {"point": "saddle 1", "what": "Between the two ends of its descents, Si2–F4 forms, Si2–Ge3 breaks, H19 moves from O6 to Ge3, H21 moves from F4 to O7 and H22 moves from O7 to O8.", "unstable_mode_per_cm": "77i", "that_mode_mostly_changes": ["Si2–Ge3", "Ge3–H19"], "free_energy_at_25_C_kJ_per_mol": {"ωB97M-V": 116.1, "PBE0-D3(BJ)": 119.9, "r²SCAN-D4": 116.6, "LC-ωPBE-D3(BJ)": 130.1, "ωB97M-V in C-PCM": 137.7}, "energy_without_thermal_terms_by_ωB97M-V_kJ_per_mol": 59.0, "centre": "Si2", "centre's_charge": 0.72, "centre's_neighbours": [{"atoms": "Si2–Ge3", "group": "GeH₃, which leaves", "length_ang": 2.815, "bond_order": 0.51, "charge": -0.18}, {"atoms": "Si2–Ge1", "group": "GeH₃", "length_ang": 2.386, "bond_order": 0.97, "charge": 0.18, "angle_from_the_leaving_atom": 88}, {"atoms": "Si2–F4", "group": "F", "length_ang": 1.752, "bond_order": 0.41, "charge": -0.62, "hydrogen_bonds_accepted": 1, "angle_from_the_leaving_atom": 170}, {"atoms": "Si2–H12", "group": "H", "length_ang": 1.481, "bond_order": 0.91, "charge": -0.15, "angle_from_the_leaving_atom": 76}, {"atoms": "Si2–H13", "group": "H", "length_ang": 1.478, "bond_order": 0.91, "charge": -0.16, "angle_from_the_leaving_atom": 89}], "other_changing_bonds": [{"atoms": "Ge3–H19", "length_ang": 2.405, "bond_order": 0.07}, {"atoms": "O7–H22", "length_ang": 1.334, "bond_order": 0.31}, {"atoms": "O8–H22", "length_ang": 1.11, "bond_order": 0.52}]}, {"point": "the products' complex", "molecules": "GeSiH₅F + GeH₄ + Cl⁻ + H₃O⁺ + 2 H₂O", "free_energy_at_25_C_kJ_per_mol": {"ωB97M-V": -46.6, "PBE0-D3(BJ)": -20.9, "r²SCAN-D4": -29.1, "LC-ωPBE-D3(BJ)": -34.7, "ωB97M-V in C-PCM": -37.6}, "energy_without_thermal_terms_by_ωB97M-V_kJ_per_mol": -98.1, "centre": "Si2", "centre's_charge": 0.9, "centre's_neighbours": [{"atoms": "Si2–Ge3", "group": "GeH₄, which leaves", "length_ang": 4.118, "bond_order": 0, "charge": 0.39}, {"atoms": "Si2–Ge1", "group": "GeH₃", "length_ang": 2.386, "bond_order": 0.97, "charge": 0.19}, {"atoms": "Si2–F4", "group": "F", "length_ang": 1.661, "bond_order": 0.55, "charge": -0.62, "hydrogen_bonds_accepted": 0}, {"atoms": "Si2–H12", "group": "H", "length_ang": 1.477, "bond_order": 0.92, "charge": -0.16}, {"atoms": "Si2–H13", "group": "H", "length_ang": 1.477, "bond_order": 0.93, "charge": -0.15}]}], "barrier": {"at_25_C_kJ_per_mol": {"ωB97M-V": 116.1, "PBE0-D3(BJ)": 119.9, "r²SCAN-D4": 116.6, "LC-ωPBE-D3(BJ)": 130.1, "ωB97M-V in C-PCM": 137.7}, "range_over_the_methods_kJ_per_mol": 21.6, "that_range_as_percent_of_ωB97M-V's_barrier": 19, "by_ωB97M-V_it_runs": "from the separate reactants to saddle 1", "its_parts_by_ωB97M-V_kJ_per_mol": {"energy_in_a_vacuum": 88.5, "the_continuum": -29.6, "zero_point_energy": 5.7, "thermal_enthalpy": 2.4, "minus_T_times_entropy": 49.0}, "the_same_rise_by_the_structures'_B3LYP-D4_kJ_per_mol": 135.3}, "rates": [{"celsius": 25, "barrier_by_ωB97M-V_kJ_per_mol": 116.1, "log10_of_the_rate_per_second_with_1_mol_per_L_of_etchant_with_its_parts_together": {"ωB97M-V": -7.5, "PBE0-D3(BJ)": -8.2, "r²SCAN-D4": -7.6, "LC-ωPBE-D3(BJ)": -10.0, "ωB97M-V in C-PCM": -11.3}}, {"celsius": 80, "barrier_by_ωB97M-V_kJ_per_mol": 125.5, "log10_of_the_rate_per_second_with_1_mol_per_L_of_etchant_with_its_parts_together": {"ωB97M-V": -5.7, "PBE0-D3(BJ)": -6.3, "r²SCAN-D4": -5.8, "LC-ωPBE-D3(BJ)": -7.8, "ωB97M-V in C-PCM": -8.9}}], "net_reaction": {"about": "That bond's reaction with the neutral reagent, between separate molecules in the continuum with no explicit water, each at 1 mol/L but for water, which is pure. Against eight measured equilibria, ωB97M-V's net reactions are 28 kJ/mol (109%) too favourable for the four in which HF replaces a borate's OH, and 6 (47%) off on average for the rest. Against the NBS tables (Wagman et al., J. Phys. Chem. Ref. Data 11, Suppl. 2, 1982), ωB97M-V in SMD hydrates a lone HF 14 kJ/mol (43%) too weakly, and a water 4 kJ/mol (16%) too strongly, which by itself makes the side with HF too high.", "smiles": "F + [GeH3][SiH2][GeH3] >> F[SiH2][GeH3] + [GeH4]", "free_energy_at_25_C_kJ_per_mol": {"ωB97M-V": -91.7, "PBE0-D3(BJ)": -72.5, "r²SCAN-D4": -87.4, "LC-ωPBE-D3(BJ)": -81.4, "CCSD(T)": -86.2, "ωB97M-V in C-PCM": -91.9}, "energy_without_thermal_terms_by_ωB97M-V_kJ_per_mol": -83.6}, "other_saddles_or_held_points": {"about": "These are the structures' own B3LYP-D4 energies, with no thermal terms, above the reactants' complex. None is on the paths above.", "list": [{"between": ["the products' complex", "an adduct"], "is_a_saddle": true, "energy_kJ_per_mol": 96.6, "changing_bonds_ang": ["Si–Ge 2.98", "Ge–H 2.50"]}, {"between": ["the products' complex", "an intermediate with the bond broken and a new group on the centre"], "is_a_saddle": true, "energy_kJ_per_mol": 102.8, "changing_bonds_ang": ["Ge–H 2.00", "O–H 1.18", "O–H 1.25", "O–H 1.12"]}, {"between": ["the reactants' complex", "an intermediate with the bond broken and a new group on the centre"], "is_a_saddle": false, "energy_kJ_per_mol": 103.5, "changing_bonds_ang": ["Si–Ge 3.91"]}]}, "starts_in_the_search": 8692, "series": ["Si–GeH₃, with H or GeH₃ on the centre, in which what changes is the number of GeH₃ groups on the centre", "Si(GeH₃)–GeH₃, with H or OH on the centre, in which what changes is the number of OH groups on the centre", "Si(GeH₃)–GeH₃, with H or F on the centre, in which what changes is the number of F groups on the centre", "MH₂ with two M′H₃ groups, one of which leaves, in which what changes is the elements M and M′", "SiH₂(GeH₃)–GeH₃ with each etchant"], "structures_ang": {"the separate cluster": ["Ge -1.961 -0.333 0.190", "Si 0.163 0.576 0.803", "Ge 1.845 -0.081 -0.761", "H -2.370 0.162 -1.212", "H -1.897 -1.874 0.157", "H -3.062 0.081 1.189", "H 0.534 0.108 2.167", "H 0.075 2.062 0.844", "H 1.973 -1.617 -0.805", "H 3.225 0.506 -0.394", "H 1.476 0.410 -2.177"], "the reactants' complex": ["Ge 1.946 -2.203 0.514", "Si 0.425 -0.929 1.856", "Ge -1.834 -1.365 1.206", "F 0.686 2.954 0.151", "Cl -2.436 1.497 -2.481", "O 1.828 1.193 -1.297", "O -1.636 2.515 0.252", "O 0.067 -0.205 -2.252", "H 1.282 -2.603 -0.820", "H 2.388 -3.494 1.233", "H 3.208 -1.376 0.181", "H 0.610 -1.264 3.294", "H 0.716 0.518 1.689", "H -1.938 -1.494 -0.327", "H -2.776 -0.225 1.654", "H -2.340 -2.681 1.832", "H -0.147 -0.960 -1.677", "H -1.938 2.160 -0.637", "H 2.438 0.657 -0.758", "H 1.405 1.881 -0.692", "H -0.371 2.743 0.211", "H -1.835 1.817 0.900", "H -0.775 0.331 -2.328", "H 1.026 0.535 -1.704"], "saddle 1": ["Ge -0.739 1.453 0.531", "Si -1.404 -0.540 -0.600", "Ge -0.961 0.809 -3.032", "F -1.959 -1.435 0.800", "Cl 2.848 -1.677 0.267", "O 2.087 0.202 -1.770", "O -0.616 -1.675 3.071", "O 1.543 -0.586 2.722", "H -1.475 2.683 -0.044", "H -1.020 1.416 2.055", "H 0.776 1.696 0.354", "H -2.712 -0.592 -1.295", "H -0.378 -1.528 -0.993", "H 0.179 1.606 -3.787", "H -1.461 -0.116 -4.209", "H -2.090 1.906 -3.041", "H -1.113 -1.226 3.775", "H 2.319 -0.484 -1.000", "H 1.102 0.208 -1.950", "H 2.312 1.100 -1.451", "H -1.164 -1.590 2.252", "H 0.551 -1.061 2.874", "H 1.414 0.372 2.600", "H 1.963 -0.940 1.870"], "the products' complex": ["Ge -0.721 0.225 1.996", "Si -1.971 -1.382 0.752", "Ge -2.337 1.589 -2.076", "F -3.540 -0.839 0.817", "Cl 0.869 -2.554 0.526", "O 3.058 -0.612 1.551", "O 1.239 -0.453 -1.719", "O 2.772 0.990 -0.364", "H -1.678 1.313 2.541", "H -0.015 -0.424 3.202", "H 0.334 0.927 1.126", "H -1.693 -1.423 -0.698", "H -2.065 -2.726 1.357", "H -2.551 2.985 -2.688", "H -3.649 0.790 -2.128", "H -1.874 1.730 -0.617", "H 1.030 -1.172 -1.066", "H 3.920 -1.060 1.542", "H -1.258 0.843 -2.884", "H 2.393 -1.308 1.310", "H 0.387 -0.036 -1.930", "H 2.100 0.449 -0.976", "H 2.945 0.366 0.467", "H 2.305 1.781 -0.040"]}, "run_times": ["search by a learned potential (OrbMol-v2) plus a model of solvation (24 atoms): 909 s on 32 vCPUs (AMD EPYC).", "convergence of saddles, with the descents to their ends, by B3LYP-D4 in C-PCM water, in PySCF, 5 runs (24 atoms): 510 to 918 s each on 8 vCPUs (AMD EPYC, Intel Xeon).", "relaxation of the lowest candidates by B3LYP-D4 in C-PCM water, in PySCF, 2 runs (24 atoms): 387 to 623 s each on 8 vCPUs (AMD EPYC).", "vibrations by B3LYP-D4 in C-PCM water, in PySCF, 3 runs (24 atoms): 573 to 824 s each on 16 vCPUs (AMD EPYC).", "search by a learned potential (OrbMol-v2) plus a model of solvation, 2 runs (11 to 13 atoms): 15 to 255 s each on 16 vCPUs (Intel Xeon).", "relaxation of the lowest candidates by B3LYP-D4 in C-PCM water, in PySCF, 5 runs (2 to 13 atoms): 12 to 258 s each on 4 vCPUs (AMD EPYC).", "vibrations by B3LYP-D4 in C-PCM water, in PySCF, 5 runs (2 to 13 atoms): 7 to 201 s each on 4 vCPUs (AMD EPYC).", "search by a learned potential (OrbMol-v2) plus a model of solvation, 3 runs (2 to 8 atoms): 11 to 27 s each on 4 vCPUs (AMD EPYC).", "def2-TZVPD single points in PySCF, in four functionals in SMD water, and in ωB97M-V also in C-PCM and a vacuum, 8 runs (2 to 24 atoms): 11 to 812 s each on 4 vCPUs (AMD EPYC, Intel Xeon)."]}